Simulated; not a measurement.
{"formula": "RbUOCl4", "space_group": "C2/m", "property": "relaxed structure and formation energy", "method": {"name": "r²SCAN+rVV10", "program": "dft", "known_error": "On compounds of Pa to Cm in our tests, with or without rVV10, it missed over 50 measured formation enthalpies by 0.07 to 0.08 eV per atom and 147 volumes by 2.2% on average. Its competing phases and elements may have used any of our builds. Put on one zero, their energies agreed within 0.13 meV per atom in nine of ten, but about one magnetic run in fifty ended in another state."}, "notes": ["A learned potential took the relaxation's first steps, and DFT finished it. No distortion of lower symmetry was looked for, except any that an order of spins or orbitals brings, so the crystal may be unstable against one.", "The values with spin–orbit coupling rest on a further run, with no atom moved and the spins started along c. All the others leave it out. With Pa to Cm we haven't tested the coupling's effect on the formation energy against measurement, and it can differ much between functionals and between programs.", "The hull is built from a list of measured and predicted phases of these elements, in the same method. Most of those were relaxed by a learned potential and then loosely by DFT, which in a few left the potential's cell as it was.", "In our tests the cohesive energies of Th to Cm missed by up to 1 eV per atom.", "A label such as Cl1 counts that element's sites, in the structure's order.", "The formation energy is relative to bcc Rb, α-U, O₂ molecules and Cl₂ molecules.", "Our list of phases has no other structure of this formula, so none was compared.", "A partly filled 5f shell has several states in r²SCAN, and a calculation can end in one that is up to 0.1 eV per atom above the lowest, with another gap and another ranking of the magnetic orders.", "The moments on uranium are the spins alone, without the orbital moment, which opposes the spin and is usually as large or larger. The real moments on uranium, and their order, may be quite different, or they may vanish.", "Uranium has no stable isotope, so this crystal is radioactive.", "With spin–orbit coupling a gap in r²SCAN+rVV10 is usually too narrow, so it needn't be nearer the real one than the gap without.", "r²SCAN+rVV10 can choose the wrong magnetic order, or give one to a crystal that really has none."], "structure": {"cell": {"a": 12.193, "b": 4.123, "c": 7.844, "beta": 109.39}, "sites": [["Rb", "2a", 0, 0, 0], ["U", "2d", 0, 0.5, 0.5], ["O", "2c", 0, 0, 0.5], ["Cl", "4i", 0.3454, 0, 0.1812], ["Cl", "4i", 0.3519, 0, 0.6691]], "relaxed_in": "r²SCAN+rVV10", "before_relaxation": {"source": "a guess, made by putting other elements into another crystal's structure, and relaxing or resizing it with learned potentials", "space_group": "C2/m", "cell": {"a": 13.764, "b": 4.108, "c": 7.95, "beta": 109.05}, "sites": [["Rb", "2a", 0, 0, 0], ["U", "2d", 0, 0.5, 0.5], ["O", "2c", 0, 0, 0.5], ["Cl", "4i", 0.3629, 0, 0.1886], ["Cl", "4i", 0.3672, 0, 0.6647]]}}, "values": {"formation_energy_eV_per_atom": -2.474, "energy_above_hull_meV_per_atom": 0, "cohesive_energy_eV_per_atom": 4.61, "band_gap_eV": 1.58, "gap_is_direct": true, "least_direct_gap_eV": 1.58, "density_g_per_cm3": 4.3, "volume_Å3_per_atom": 26.57, "magnetic_order": "antiferromagnetic", "kind_of_order_is_decided_in_this_method": true, "net_moment_μB_per_formula_unit": 0.0, "formation_energy_with_spin_orbit_eV_per_atom": -2.493, "band_gap_with_spin_orbit_eV": 1.29, "dimensions_of_bonding": 3, "is_polar": false, "nearest_neighbours_Å": {"U–O": 2.06, "U–Cl": 2.57, "Rb–Cl": 3.34}, "neighbours": {"Rb": "10 Cl (4 at 3.34, 4 at 3.41 and 2 at 3.97 Å)", "U": "2 O at 2.06 Å (180° apart) and 4 Cl (2 at 2.57 and 2 at 2.58 Å) [UO₂Cl₄ octahedron, angles 85 to 95°]", "O": "2 U at 2.06 Å (180° apart)", "Cl1": "1 U at 2.58 Å and 3 Rb (2 at 3.41 and 1 at 3.97 Å)", "Cl2": "1 U at 2.57 Å and 2 Rb at 3.34 Å"}, "shortest_distances_of_other_pairs_Å": {"Rb–O": 3.92}, "lowest_mixture_of_other_formulas": [{"formula": "RbUCl6", "space_group": "R-3", "share_of_atoms": 0.381, "formation_energy_eV_per_atom": -2.155, "structure_is_from": "our own calculations"}, {"formula": "Rb2UCl6", "space_group": "P-3m1", "share_of_atoms": 0.214, "formation_energy_eV_per_atom": -2.318, "structure_is_by_analogy": true}, {"formula": "Rb2UO2Cl4", "space_group": "C2/m", "share_of_atoms": 0.214, "formation_energy_eV_per_atom": -2.556, "structure_is_by_analogy": true}, {"formula": "UO2Cl", "space_group": "Cmcm", "share_of_atoms": 0.191, "formation_energy_eV_per_atom": -3.098, "structure_is_by_analogy": true}], "energy_above_that_mixture_meV_per_atom": -19}, "notes_on_the_results": {"notes": ["Through its 2 O and 4 Cl, U shares corners with 2 U (U–O–U 180°). That count leaves out Rb.", "The crystal's strongest bonds, judged by their lengths, formed layers before its relaxation, and now form a three-dimensional network. A bond that joins them, Rb–Cl, has shortened from 4.72 to 3.97 Å.", "Its gap is called direct or indirect in the zone of the magnetic cell, which is twice as large as the crystal's primitive cell and folds its bands. r²SCAN puts the filled 5f levels of uranium too high and the empty ones too low, so the real gap may be much wider than r²SCAN's, as it was by 1.5 to 2 eV in our tests of three dioxides."]}, "run_times": {"relaxation_and_ground_state": ["The learned potential PET-OMat, first guess at the structure, which DFT may not use (7 atoms): 10 s on 4 vCPUs (AMD EPYC).", "r²SCAN+rVV10 single point, 13 runs: from 7 s (7 atoms, 36 k-points, light settings) to 33 s (7 atoms, 60 k-points, spin-polarised) on 4 vCPUs, summing to 3.5 min.", "r²SCAN+rVV10 single point, 5 runs (spin-polarised, light settings): from 4 s (14 atoms, 24 k-points) to 14 s (14 atoms, 64 k-points) on 16 vCPUs (AMD EPYC), summing to 46 s.", "r²SCAN+rVV10 relaxation, 5 runs (spin-polarised): from 25 s (7 atoms, 60 k-points, 2 steps) to 1.9 min (14 atoms, 120 k-points, 2 steps) on 16 vCPUs, summing to 5.1 min.", "r²SCAN+rVV10 single point with band energies, 3 runs (14 atoms, spin-polarised): from 21 s (120 k-points, bands at 46 k-points) to 42 s (120 k-points, bands at 144 k-points) on 16 vCPUs, summing to 92 s.", "r²SCAN+rVV10+SOC single point with band energies, 2 runs (14 atoms, 3×3×3 k-mesh): 23 s (bands at 12 k-points) and 1.9 min (with a search for the band edges over many further k-points) on 16 vCPUs.", "Together these used 2.8 vCPU-hours."]}}